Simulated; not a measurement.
{"formula": "Se2Br2", "space_group": "Aea2", "property": "effective masses", "method": {"name": "r²SCAN+rVV10 without spin–orbit coupling or phonons, as the bare bands' conductivity masses, averaged over each edge's carriers at 300 K", "program": "The DFT code and BoltzTraP2 26.3.1", "known_error": "We have no test on crystals of molecules, whose masses depend strongly on the functional, and whose real carriers often hop as small polarons."}, "notes": ["A carrier's mass is the harmonic mean over directions.", "The distance to the next band is the least at one k-point, among the states within 0.1 eV of the edge.", "Coordinates of k are in the reciprocal axes of the conventional cell."], "caution": "Some of these results are doubtful; see the notes after them.", "values": {"electron_mass_mₑ": 1.7, "electron_masses_by_direction_mₑ": {"along c": 1.0, "along b": 1.7, "along a": 4.2}, "electron_density_of_states_mass_mₑ": 1.7, "effective_density_of_conduction_states_at_300_K_per_cm3": 5.5e+19, "conduction_bottom_at": "Γ", "distance_to_the_next_conduction_band_eV": 0.0, "hole_mass_mₑ": 1.6, "hole_masses_by_direction_mₑ": {"along c": 0.95, "along a": 1.4, "along b": 8.1}, "hole_density_of_states_mass_mₑ": 6.7, "effective_density_of_valence_states_at_300_K_per_cm3": 4.3e+20, "valence_top_at": "near k = (0.18, 0.03, 0.42)", "distance_to_the_next_valence_band_eV": 0.0}, "structure": {"cell": {"a": 14.528, "b": 6.495, "c": 5.071}, "sites": [["Se", "8b", 0.0508, 0.132, 0], ["Br", "8b", 0.1684, 0.065, 0.3233]], "relaxed_in": "r²SCAN+rVV10", "starting_structure": "a measured one from the Crystallography Open Database"}, "ground_state": {"method": "r²SCAN+rVV10", "program": "dft", "energy_above_hull_meV_per_atom": 1, "magnetic_order": "none"}, "notes_on_the_results": {"notes": ["With spin–orbit coupling the conduction bottom is at a point near k = (0.17, 0, 0), so the electrons' masses may differ from these.", "The remaining notes are on the crystal's structure and ground state.", "Its volume ends 5% smaller than in the measured structure from which it began. The calculation leaves out thermal and zero-point expansion.", "In our tests on crystals of molecules, so narrow a gap in r²SCAN+rVV10 was typically 25 to 40% narrower than HSE06's, which may itself be too narrow."]}, "run_times": {"this_property": ["r²SCAN+rVV10 single point with band energies, 2 runs (8 atoms, 48 k-points): 12 s (bands at 1 k-point) and 23 s (bands at 62 k-points) on 4 vCPUs (AMD EPYC).", "r²SCAN+rVV10 single point with band energies, 5 runs (8 atoms, 48 k-points): from 10 s (bands at 104 k-points) to 29 s (bands at 320 k-points) on 16 vCPUs (AMD EPYC), summing to 88 s.", "BoltzTraP2, band interpolation and Boltzmann transport (8 atoms, 8 bands, 653 irreducible k-points): 41 s on 4 vCPUs (AMD EPYC).", "Together these used 29 vCPU-minutes."]}}